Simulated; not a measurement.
{"formula": "Mg3Sn(CO3)4", "space_group": "R32", "property": "phonon spectrum", "method": {"name": "harmonic phonons by finite displacements in r²SCAN", "program": "Our DFT code for the forces and phonopy 4.13 for the interpolation, with our own scripts for the force constants and sums", "known_error": "In our tests of r²SCAN, 11 of 136 crystals with a measured structure had an imaginary mode, and in 7 crystals whose lowest mode was at 20i to 73i cm⁻¹, VASP's lay within 9 cm⁻¹ of it."}, "notes": ["The force constants are from frozen waves at 4 distinct wavevectors, on a superlattice that is at least 12 Å across.", "The LO–TO splitting is from Born charges and ε∞ found by perturbation theory in our DFT code with r²SCAN.", "The optical frequencies at Γ are without the shift of the longitudinal modes.", "The zone's boundary is listed only where a wave doubles the cell.", "The dispersion's lines are in the reciprocal axes of the conventional cell, and run from Γ up to the wave that doubles the primitive cell. A point with * is interpolated, which is least sure for the lowest branches, and can make a real mode imaginary. At ζ = 0 the longitudinal modes have their shift for that direction.", "A negative frequency is an imaginary one.", "Wavevectors q are in the reciprocal axes of the conventional cell. After ≡ comes the shortest equivalent one.", "The values leave out spin–orbit coupling.", "The remaining notes are on the crystal's structure and ground state.", "The gap in r²SCAN is typically 20 to 30% too narrow, by our tests.", "With spin–orbit coupling a gap in r²SCAN is usually too narrow, so it needn't be nearer the real one than the gap without."], "caution": "Some of these results are doubtful; see the notes after them.", "structure": {"cell": {"a": 9.58, "c": 7.885}, "sites": [["Mg", "9d", 0.5465, 0, 0], ["Sn", "3a", 0, 0, 0], ["C", "3b", 0, 0, 0.5], ["C", "9e", 0.4536, 0, 0.5], ["O", "9e", 0.5884, 0, 0.5], ["O", "9e", 0.8655, 0, 0.5], ["O", "18f", 0.0113, 0.2122, 0.1902]], "relaxed_in": "r²SCAN", "starting_structure": "a calculated one from the Alexandria database"}, "values": {"has_imaginary_modes": true, "most_imaginary_frequency_cm-1": -63, "most_imaginary_at": "Γ", "highest_frequency_cm-1": 1604, "optical_frequencies_at_gamma_cm-1": [-63, 58, 89, 89, 138, 138, 161, 167, 167, 169, 176, 176, 189, 208, 227, 227, 252, 258, 258, 273, 273, 292, 292, 296, 325, 340, 340, 372, 372, 373, 391, 391, 411, 687, 687, 700, 711, 711, 723, 735, 735, 840, 854, 854, 878, 1102, 1118, 1118, 1126, 1433, 1433, 1450, 1450, 1463, 1472, 1485, 1485], "highest_longitudinal_frequency_at_gamma_cm-1": 1604, "frequencies_at_zone_boundary_cm-1": {"q = (1/2, 0, 1/2)": [56, 68, 69, 107, 108, 127, 129, 140, 141, 164, 183, 190, 194, 198, 208, 212, 215, 218, 229, 247, 254, 259, 261, 280, 284, 288, 324, 331, 335, 338, 362, 376, 380, 385, 394, 413, 686, 692, 697, 706, 711, 729, 734, 737, 848, 849, 856, 881, 1103, 1120, 1122, 1123, 1433, 1436, 1443, 1459, 1467, 1499, 1499, 1533], "q = (0, 1/2, 1) ≡ (1/2, 1/2, 0)": [70, 73, 84, 114, 125, 135, 154, 158, 166, 176, 182, 189, 199, 213, 215, 217, 218, 224, 227, 244, 269, 278, 278, 283, 287, 311, 317, 320, 330, 334, 352, 362, 370, 378, 381, 409, 684, 692, 695, 707, 710, 733, 734, 736, 842, 854, 856, 880, 1104, 1121, 1121, 1124, 1410, 1419, 1428, 1468, 1478, 1499, 1508, 1594], "q = (0, 0, 3/2) ≡ (0, 1, 1/2)": [77, 102, 102, 132, 136, 136, 147, 147, 163, 163, 181, 193, 193, 217, 221, 221, 233, 244, 248, 248, 271, 271, 280, 297, 308, 308, 319, 319, 327, 336, 336, 351, 366, 389, 393, 393, 683, 688, 688, 713, 713, 731, 737, 737, 847, 847, 856, 878, 1105, 1122, 1122, 1124, 1401, 1409, 1409, 1452, 1452, 1560, 1560, 1564]}, "dispersion_cm-1": {"(ζ, 0, 0)": {"ζ = 0": [-63, 0, 0, 0, 58, 89, 93, 138, 146, 161, 167, 169, 172, 177, 182, 189, 208, 227, 241, 252, 258, 272, 273, 273, 292, 295, 296, 325, 340, 357, 372, 373, 377, 391, 411, 465, 687, 687, 700, 711, 711, 723, 735, 737, 840, 854, 854, 878, 1102, 1118, 1119, 1126, 1433, 1446, 1450, 1458, 1463, 1472, 1485, 1604], "ζ = 3/4*": [73, 81, 84, 99, 131, 140, 146, 156, 163, 170, 177, 187, 200, 208, 217, 220, 226, 231, 241, 251, 253, 267, 281, 287, 294, 302, 306, 322, 332, 339, 346, 356, 361, 380, 398, 411, 684, 687, 692, 709, 713, 731, 736, 739, 842, 854, 856, 880, 1104, 1120, 1122, 1124, 1412, 1420, 1426, 1458, 1466, 1502, 1533, 1584], "ζ = 3/2": [70, 73, 84, 114, 125, 135, 154, 158, 166, 176, 182, 189, 199, 213, 215, 217, 218, 224, 227, 244, 269, 278, 278, 283, 287, 311, 317, 320, 330, 334, 352, 362, 370, 378, 381, 409, 684, 692, 695, 707, 710, 733, 734, 736, 842, 854, 856, 880, 1104, 1121, 1121, 1124, 1410, 1419, 1428, 1468, 1478, 1499, 1508, 1594]}, "(ζ, ζ, 0)": {"ζ = 0": [-63, 0, 0, 0, 58, 89, 93, 138, 146, 161, 167, 169, 172, 177, 182, 189, 208, 227, 241, 252, 258, 272, 273, 273, 292, 295, 296, 325, 340, 357, 372, 373, 377, 391, 411, 465, 687, 687, 700, 711, 711, 723, 735, 737, 840, 854, 854, 878, 1102, 1118, 1119, 1126, 1433, 1446, 1450, 1458, 1463, 1472, 1485, 1604], "ζ = 1/3*": [54, 70, 79, 109, 115, 137, 142, 153, 160, 169, 173, 186, 194, 199, 210, 215, 216, 222, 233, 243, 255, 271, 279, 281, 288, 304, 316, 319, 332, 340, 349, 362, 371, 383, 402, 421, 685, 692, 696, 708, 709, 731, 735, 736, 841, 854, 855, 879, 1104, 1120, 1121, 1124, 1419, 1423, 1431, 1465, 1476, 1496, 1499, 1597], "ζ = 1/2": [70, 73, 84, 114, 125, 135, 154, 158, 166, 176, 182, 189, 199, 213, 215, 217, 218, 224, 227, 244, 269, 278, 278, 283, 287, 311, 317, 320, 330, 334, 352, 362, 370, 378, 381, 409, 684, 692, 695, 707, 710, 733, 734, 736, 842, 854, 856, 880, 1104, 1121, 1121, 1124, 1410, 1419, 1428, 1468, 1478, 1499, 1508, 1594]}, "(0, 0, ζ)": {"ζ = 0": [0, 0, 0, 28, 89, 89, 107, 138, 138, 161, 167, 167, 170, 177, 177, 199, 220, 227, 227, 258, 258, 267, 273, 273, 292, 292, 296, 339, 340, 340, 372, 372, 391, 391, 411, 450, 687, 687, 700, 711, 711, 723, 735, 735, 854, 854, 854, 887, 1102, 1118, 1118, 1126, 1433, 1433, 1450, 1450, 1463, 1472, 1485, 1485], "ζ = 3/4*": [74, 84, 86, 87, 133, 138, 144, 154, 157, 162, 172, 189, 191, 203, 210, 215, 226, 232, 235, 251, 256, 263, 270, 277, 281, 297, 303, 332, 337, 339, 361, 365, 367, 371, 384, 427, 682, 690, 690, 711, 712, 729, 738, 739, 843, 856, 856, 883, 1104, 1120, 1121, 1125, 1417, 1425, 1434, 1463, 1467, 1482, 1525, 1551], "ζ = 3/2": [77, 102, 102, 132, 136, 136, 147, 147, 163, 163, 181, 193, 193, 217, 221, 221, 233, 244, 248, 248, 271, 271, 280, 297, 308, 308, 319, 319, 327, 336, 336, 351, 366, 389, 393, 393, 683, 688, 688, 713, 713, 731, 737, 737, 847, 847, 856, 878, 1105, 1122, 1122, 1124, 1401, 1409, 1409, 1452, 1452, 1560, 1560, 1564]}}, "density_of_states": {"bin_width_cm-1": 100, "percent_of_modes": [6, 17, 20, 15, 2, 0, 5, 8, 7, 0, 0, 7, 0, 0, 10, 3, 0], "percent_imaginary": "<0.1"}, "mean_frequency_cm-1": null, "zero_point_energy_meV_per_atom": null, "vibrational_entropy_J_per_K_mol_atoms": null, "isochoric_heat_capacity_J_per_K_mol_atoms": null}, "ground_state": {"method": "r²SCAN", "program": "our DFT code", "energy_above_hull_meV_per_atom": 59, "magnetic_order": "none"}, "notes_on_the_results": {"notes": ["There are imaginary modes at 1 of the 4 wavevectors that were calculated. The lowest calculated mode is 63i cm⁻¹ at Γ. It has 81% of its kinetic energy on O and 11% on Sn, and moves the atoms mostly perpendicular to c. O moves furthest. So the crystal would distort at 0 K, unless zero-point motion prevents it. Heat can make such a structure stable, which harmonic phonons can't show.", "The sums over the modes don't count as values, since they need every mode to be real. With every imaginary mode taken as a real one of the same size, the sums over the zone give a mean frequency of 565 cm⁻¹, a zero-point energy of 105.2 meV per atom, and at 298 K an entropy of 16.1 and a heat capacity of 15.4 J/(K·mol of atoms). The lowest gap in the spectrum runs from 465 to 682 cm⁻¹."]}, "run_times": {"this_property": ["Our DFT code, r²SCAN single point, 27 runs (20 atoms, 4×4×4 k-mesh): 15 to 21 s each on 4 vCPUs (AMD EPYC), summing to 8.7 min.", "Our DFT code, r²SCAN single point, 75 runs (40 atoms, 32 k-points): 11 to 17 s each on 16 vCPUs (AMD EPYC), summing to 17 min.", "Our DFT code, r²SCAN DFPT permittivity and Born charges with their ground state (20 atoms, 54 k-points, further k-points of its own for the field's response): 13 s on 16 vCPUs (AMD EPYC).", "phonopy, phonon spectrum and thermal properties from given force constants (20 atoms): 3 s on 4 vCPUs (AMD EPYC).", "phonopy, phonon density of states from given force constants (20 atoms): 2 s on 4 vCPUs (AMD EPYC).", "phonopy, phonon dispersion from given force constants (20 atoms): 1 s on 4 vCPUs (AMD EPYC).", "Together these used 5.1 vCPU-hours."]}}